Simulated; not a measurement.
{"formula": "LiInS2", "space_group": "Pna2_1", "property": "elastic stiffness", "method": {"name": "r²SCAN, from the stresses under strains of about 1% with the atoms relaxed, at 0 K", "program": "dft", "known_error": "In our tests of r²SCAN on semiconductors and insulators without moments, the bulk modulus was typically 6% from the measured one (167 crystals), and the shear modulus 4%, mostly too high (57)."}, "notes": ["The constants are the independent ones, in Voigt's notation, with x along a and y in the plane of a and b.", "The first three moduli are a polycrystal's, as Hill's means of Reuss's and Voigt's bounds, and they give the sound speeds and the Debye temperature. The hydrostatic bulk modulus is a single crystal's, in the limit of zero pressure. The minimum conductivity is Cahill's estimate of what vibrations alone would carry in the same solid fully disordered, at high temperature, and isn't the crystal's.", "An elastically stable crystal can still have unstable vibrations.", "The remaining notes are on the crystal's structure and ground state.", "The gap in r²SCAN is typically 20 to 30% too narrow, by our tests."], "structure": {"cell": {"a": 6.934, "b": 8.095, "c": 6.527}, "sites": [["Li", "4a", 0.0852, 0.1242, 0], ["In", "4a", 0.0812, 0.6256, 0.0019], ["S", "4a", 0.081, 0.6279, 0.3818], ["S", "4a", 0.083, 0.1231, 0.3751]], "relaxed_in": "r²SCAN", "starting_structure": "a measured one from the Crystallography Open Database"}, "values": {"bulk_modulus_GPa": 39.7, "shear_modulus_GPa": 17.7, "young_modulus_GPa": 46.2, "poisson_ratio": 0.31, "elastically_stable": true, "elastic_constants_GPa": {"C11": 68.1, "C12": 30.8, "C13": 24.6, "C22": 58.2, "C23": 23.9, "C33": 73.2, "C44": 16.7, "C55": 15.0, "C66": 18.0}, "density_g_per_cm3": 3.37, "hydrostatic_bulk_modulus_GPa": 39.6, "bulk_modulus_bounds_GPa": [39.6, 39.8], "shear_modulus_bounds_GPa": [17.4, 18.0], "universal_anisotropy_index": 0.15, "bulk_over_shear_modulus": 2.24, "young_moduli_along_x_y_z_GPa": [49.5, 41.7, 60.6], "linear_compressibilities_along_x_y_z_per_TPa": [7.26, 10.1, 7.93], "longitudinal_sound_speed_km_per_s": 4.33, "transverse_sound_speed_km_per_s": 2.29, "mean_sound_speed_km_per_s": 2.56, "debye_temperature_K": 269, "minimum_lattice_thermal_conductivity_W_per_m_K": 0.62}, "measured": ["Measured: density 3.52 g/cm³ (single crystal, as-grown, yellowish).", "Measured: density 3.54 g/cm³ (orthorhombic)."], "ground_state": {"method": "r²SCAN", "program": "dft", "energy_above_hull_meV_per_atom": 0, "magnetic_order": "none"}, "run_times": {"this_property": ["r²SCAN relaxation in a fixed cell for the elastic constants, 7 runs (16 atoms, 54 k-points): from 28 s (4 steps) to 2.0 min (5 steps) on 4 vCPUs, summing to 6.1 min."]}}